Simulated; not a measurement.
{"formula": "SrCuSeF", "space_group": "P4/nmm", "property": "point defect", "of": {"defect": "Mg on Cu's site"}, "method": {"name": "r²SCAN supercell at one k-point, searched from several starting structures in PBEsol, corrected for its size, and set against HSE06's band edges", "program": "VASP 6.6.1, with our DFT code for the band edges and the permittivity, and pydefect 0.10.1 for the correction", "known_error": "Twenty donors' levels were 0.15 eV from measured ones on average, but the seven deeper than 0.1 eV were 0.4 off and the worst 1.4; formation energies were 0.5 eV off for Schottky and Frenkel pairs, nearly all in halides, and a like calculation of neutral oxygen vacancies was 0.8 eV off."}, "notes": ["Charges from +1 to −1 were calculated, in a supercell of 64 atoms whose images lie 11.5 Å apart. There, at one mean-value k-point, away from Γ, VASP relaxed eleven defect structures with PBEsol, and then, with r²SCAN, the best at each charge that the defect held. A relaxation stops, often at its first step in the second functional, once it is predicted to gain under 4 meV more in the first or 8 meV in the second, and that gain is counted. One that runs out of steps may have up to 50 meV left. The size correction (after Kumagai and Oba) uses a static permittivity of 11.5 to 12.7 by axis.", "F₂ is taken as no richer than at 1000 K and 1 bar, and all else is at 0 K.", "The remaining notes are on the crystal's structure and ground state.", "r²SCAN puts Cu's and Ag's filled d levels too high, so such a compound's gap is typically 0.6 to 1.1 eV too narrow, and can close."], "caution": "Some of these results are doubtful; see the notes after them.", "values": {"host_band_gap_eV": 2.49, "stable_charges": null, "transition_levels": [{"charges": "+1/0", "above_valence_band_eV": null, "below_conduction_band_eV": null}, {"charges": "0/-1", "above_valence_band_eV": null, "below_conduction_band_eV": null}], "formation_energy_with_fermi_level_at_valence_band_top_eV": {"+1": 0.71, "0": null, "-1": 5.55}, "formation_energy_with_fermi_level_in_mid_gap_eV": 1.96, "growth_for_these_energies": {"favours_the_defect": "most", "chemical_potentials_from_elements_at_0_K_eV": {"Mg": -2.95, "Cu": 0.0}, "in_equilibrium_with": ["elemental Cu", "solid SrSe from the Materials Project", "solid MgF₂ from the Materials Project"]}, "unpaired_electrons": {"+1": 0, "0": 1, "-1": 0}}, "structure": {"origin_choice": 2, "cell": {"a": 4.05, "c": 8.846}, "sites": [["Sr", "2c", 0.25, 0.25, 0.3392], ["Cu", "2a", 0.75, 0.25, 0], ["Se", "2c", 0.25, 0.25, 0.8318], ["F", "2b", 0.75, 0.25, 0.5]], "relaxed_in": "r²SCAN", "starting_structure": "a calculated one from the Materials Project"}, "ground_state": {"method": "r²SCAN", "program": "our DFT code", "energy_above_hull_meV_per_atom": 0, "magnetic_order": "none"}, "notes_on_the_results": {"notes": ["Aligned by the mean electrostatic potential, HSE06's valence-band top lies 0.64 eV below r²SCAN's, and its conduction-band bottom 0.09 eV above r²SCAN's, whose gap is 1.76 eV with the supercell's settings. Unless it is said below, a deep level stays put while those edges move, so its depth changes by that edge's shift.", "At a charge of +1, it has 4 Se at 2.52 Å and 4 Cu at 2.98 Å, where Cu had 4 Se at 2.51 Å and 4 Cu at 2.86 Å. At a charge of −1, it has 5 Cu at 2.58 to 3.39 Å, 4 Se at 2.60 to 2.73 Å and 2 Sr at 3.44 to 3.59 Å, where Cu had 4 Se at 2.51 Å, 4 Cu at 2.86 Å and 2 Sr at 3.62 Å, and lies 0.5 Å off the site, and one Cu atom has moved 1.1 Å towards the defect's site. At a charge of 0 the defect has the localised electron. 26% of its orbital is on one Cu, with 30% in all on two Se nearby. The Cu's 4 bonds to Se, of 2.46 to 2.59 Å, lengthen by between 0.05 and 0.29 Å.", "At a charge of −1 the extra electrons spread widely from each of the search's usual starting structures that settled in PBEsol, whose conduction band lies too low. So four distorted starting structures were relaxed again at a k-point where that band lies 0.41 eV higher. The lowest structure that kept those electrons localised was relaxed in r²SCAN at the usual k-point, and kept them there too.", "These further numbers aren't settled. The distortion that traps the electron costs 0.91 eV, so that its light would peak at 1.45 eV.", "At a charge of 0 the electron is loosely trapped. In our tests such ones came out up to 1.1 eV deeper than in HSE06, so that charge's energy and levels aren't settled.", "These numbers aren't settled, and are only for information. The charges that came out stable are +1, 0 and −1. With the Fermi level at the valence-band top, the formation energy came out at 3.08 eV at a charge of 0. A localised carrier's energy is from an orbital of the distorted cell without it, and moves with its band edge from r²SCAN to HSE06. Counted from the valence-band top, the runs put the level (+1/0) at 2.36 eV and the level (0/−1) at 2.47 eV.", "Only the nearest neighbours are listed, so longer bonds may be left out. HSE06 often makes so wide a gap too narrow, by a few tenths of an eV or, in the widest, by over 2 eV, so levels may lie further from one edge or both than is given, and one just inside the true gap may be missed. The edges' error also passes into the formation energies of charged states, and of those with a shallow or localised carrier."]}, "run_times": {"this_property": ["Our DFT code, r²SCAN single point (8 atoms, 64 k-points): 6 s on 4 vCPUs (AMD EPYC).", "Our DFT code, HSE06 single point (8 atoms, 64 k-points): 15 s on 16 vCPUs (AMD EPYC).", "Our DFT code, r²SCAN single point with band energies (8 atoms, 128 k-points, bands at 4 k-points): 8 s on 4 vCPUs (AMD EPYC).", "Our DFT code, r²SCAN DFPT Γ-point phonons, permittivity and Born charges with their ground state (8 atoms, 100 k-points, further k-points of its own for the field's response): 36 s on 16 vCPUs (AMD EPYC).", "pydefect, finite-size charge corrections, 14 runs: 2 to 4 s each on 4 vCPUs (Intel Xeon), summing to 40 s.", "Its runs, timed or not, include those on the perfect crystal, and any on an element, but not those behind its hull of competing phases."]}}